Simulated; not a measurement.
{"material": "amorphous SiO₂/largely crystalline HfO₂ with an oxide layer of 75% Pb and 25% V", "family": "dipole layers between amorphous silica and largely crystalline hafnia", "design": {"dopant": "Pb", "codopant": "V", "share": 25}, "added_cations_1e14_per_cm2": {"Pb": 5.44, "V": 1.81}, "method": "Learned potentials made this structure. NEP89 quenched the two films, and PET-MAD relaxed them, and then, with every mass set to 25 u, melted the middle of the stack at 5000 K, held it at 3200 K for 4.5 ps, cooled it to 1400 K in 9 ps and then to 100 K, and relaxed it. r²SCAN at 500 eV (PAW, Γ point, dipole correction) then relaxed it for up to 12 steps, towards 0.12 eV/Å. Atoms tagged 0 stayed where the potentials put them, and those tagged 2 moved as one body. The undoped stacks' and crystalline oxides' values were calculated beforehand in the DFT code, with the same PAW files. A threshold shift is the vacuum step of a blank, which is the same stack with a layer of HfO₂, less this stack's.", "check_against_measurements": "This method missed its check: for six elements, differences between mean shifts were 0.32 V off, where 0.25 was allowed and predicting no change gives 0.44. That supports a large change's direction, and not its size. The other quantities are unchecked. No measured shift was compared for Pb. No measured shift was compared for V.", "limits": "There is no silicon channel, gate metal or fixed charge, and the layer was put at the interface by hand. The potentials have no explicit long-range electrostatics. PET-MAD's energies favour large dipoles more than r²SCAN's do, so it probably exaggerates differences between layers. The slab's free faces can set its gap. The melt's height is fixed by an assumed volume for each oxide, which the added thickness mostly repeats.", "note": "This is one small glass. Its step scatters from glass to glass by 0.6 to 1.2 V, depending on the layer, so only the mean of many is a prediction. A state's shares are as the DFT code divides it among the atoms, and another division would give other shares.", "zero_of_the_shifts": "The blank only adds HfO₂ to HfO₂, which should shift nothing, yet its vacuum step lies 0.26 ± 0.05 V from that of the stack with no layer, for an unknown cause. So the zero of these shifts is unsure by about that much, and those from the blank were mostly more negative than the measured ones.", "threshold_shift_of_all_cells_V": {"mean": -0.784, "standard_error": 0.07, "cells": 127, "mean_from_the_stack_with_no_layer": -0.523}, "r2SCAN": {"vacuum_step_hafnia_less_silica_eV": -1.132, "slab_gap_eV": 2.691, "highest_filled_state_shares": {"Si": 0.0, "O": 0.94, "Hf": 0.06, "V": 0.0, "Pb": 0.0}, "lowest_empty_state_shares": {"Si": 0.01, "O": 0.26, "Hf": 0.02, "V": 0.68, "Pb": 0.04}, "threshold_shift_V": -0.029, "largest_force_left_eV_per_angstrom": 0.114, "dopants": {"Pb": {"effective_coordination_number": 3.68, "oxygen_bond_angstrom": 2.395, "share_of_its_oxygens_on_Si": 0.45, "share_of_its_oxygens_on_Hf": 0.45}, "V": {"effective_coordination_number": 3.86, "oxygen_bond_angstrom": 1.716, "share_of_its_oxygens_on_Si": 0.12, "share_of_its_oxygens_on_Hf": 0.5}}, "Si_O_Si_bridges": 44, "oxygens_on_one_Si": 8, "O_O_bonds": 0}, "structure_from_the_learned_potentials": {"cell_angstrom": [10.5, 10.5, 30.0], "elements": "Si Si O O Si O Si O Si Si O O O O O O Si O O Si O O Si O O O O O Si O O O O Si O O Si Si O O Si O Si Si O O Si Si O O O O O O Si O O O O O O O Si O O Si O Si Si O O Si O O O O O O Hf O Hf O O O Hf O O O O O O O Hf O O Hf O O O Hf O Hf Hf Hf Hf O Hf O Hf Hf O Hf O O O O O Hf O O Hf Hf O O Hf Hf O O O O O O O O O Hf Hf O O O Hf O Hf Hf V Pb O O Pb O Pb O O Pb Pb O O O V O O Pb O", "tags": "0101000011100001110111100100111111100110000111000101011000111001111011102221111221112111112212221111212212212112212121122121211112111222112111121111111111111111111", "positions_angstrom": [[4.026, 0.804, 6.106], [9.229, 2.566, 14.982], [7.85, 9.579, 5.26], [7.64, 6.912, 9.797], [6.425, 9.243, 6.018], [7.815, 1.216, 8.474], [9.622, 6.257, 5.935], [5.628, 2.714, 8.753], [4.62, 7.878, 10.654], [2.602, 2.761, 10.681], [0.935, 5.636, 11.669], [0.784, 2.546, 5.415], [5.471, 4.987, 5.466], [0.204, 5.222, 5.235], [9.85, 6.064, 7.554], [5.093, 7.5, 9.138], [6.803, 1.895, 9.616], [1.778, 9.805, 9.297], [6.724, 6.075, 7.527], [6.322, 6.422, 9.018], [10.217, 4.439, 9.605], [3.422, 3.996, 10.026], [0.047, 4.308, 11.171], [9.876, 7.841, 5.588], [8.093, 5.905, 5.426], [3.788, 9.248, 10.839], [2.8, 4.302, 5.354], [1.184, 4.244, 7.428], [7.612, 8.168, 10.846], [5.874, 1.072, 10.709], [1.523, 6.268, 9.21], [2.265, 1.84, 9.414], [8.662, 3.013, 16.423], [4.716, 4.037, 9.041], [5.751, 5.076, 9.713], [3.598, 0.368, 7.639], [8.024, 10.09, 8.383], [1.874, 6.652, 10.756], [9.499, 0.922, 15.013], [4.524, 2.376, 5.95], [1.084, 0.961, 5.718], [5.212, 10.276, 5.634], [9.383, 9.387, 5.83], [9.012, 10.134, 15.865], [9.164, 4.203, 12.0], [3.652, 2.204, 11.778], [1.238, 4.073, 5.816], [2.177, 0.593, 8.428], [4.113, 4.438, 7.607], [0.138, 3.326, 14.695], [6.049, 7.687, 5.619], [3.486, 6.712, 11.066], [2.629, 0.649, 5.238], [7.988, 9.497, 9.899], [7.858, 3.147, 12.165], [6.734, 9.429, 7.62], [9.28, 9.691, 7.435], [1.032, 0.646, 7.306], [6.198, 3.082, 12.346], [1.182, 3.142, 11.402], [1.352, 8.136, 11.175], [10.432, 10.447, 5.137], [4.257, 4.004, 6.049], [1.763, 0.143, 11.843], [6.036, 8.11, 11.431], [2.186, 9.506, 10.824], [10.161, 9.724, 16.901], [0.467, 5.274, 8.448], [5.226, 1.741, 12.084], [8.671, 8.062, 12.001], [7.928, 2.575, 10.617], [6.55, 6.152, 5.933], [5.504, 9.86, 24.051], [7.97, 8.441, 22.709], [2.955, 9.984, 24.165], [1.582, 1.199, 18.412], [6.106, 3.125, 16.919], [0.203, 1.249, 22.122], [2.985, 10.211, 18.572], [10.478, 10.011, 24.208], [9.806, 1.437, 23.855], [7.638, 10.298, 16.68], [0.174, 8.33, 22.09], [3.816, 4.884, 18.171], [9.573, 4.774, 23.722], [5.093, 5.628, 15.8], [1.449, 8.443, 18.416], [4.223, 10.101, 20.217], [9.634, 2.787, 19.213], [1.121, 6.629, 20.29], [3.066, 6.641, 24.092], [7.994, 4.589, 22.538], [5.424, 1.474, 19.979], [0.57, 3.1, 24.001], [8.439, 6.467, 24.182], [6.726, 10.045, 22.482], [4.493, 1.008, 18.172], [5.439, 8.351, 22.028], [5.413, 5.026, 22.078], [2.576, 6.581, 18.562], [5.534, 1.385, 22.246], [5.173, 8.284, 20.006], [4.209, 8.323, 23.603], [1.899, 3.096, 22.476], [7.88, 9.952, 18.729], [2.722, 8.35, 22.189], [1.611, 10.047, 22.558], [4.0, 6.539, 20.11], [4.261, 1.137, 23.856], [0.371, 1.382, 19.955], [6.504, 8.418, 18.443], [9.631, 8.116, 23.76], [0.379, 6.526, 24.064], [6.764, 6.712, 20.526], [2.8, 4.888, 22.248], [0.166, 4.944, 22.026], [5.787, 1.827, 24.863], [5.084, 4.668, 20.057], [2.849, 9.935, 16.491], [8.657, 3.046, 24.564], [6.935, 6.415, 22.665], [0.103, 4.648, 19.878], [8.045, 0.957, 23.134], [6.316, 5.066, 18.349], [4.329, 5.024, 23.757], [7.587, 6.63, 18.636], [2.581, 7.024, 16.474], [6.744, 10.062, 20.46], [8.78, 8.876, 14.801], [3.485, 3.101, 23.926], [1.514, 10.087, 20.465], [8.848, 5.118, 19.023], [4.121, 2.966, 20.238], [5.558, 6.853, 24.039], [2.739, 1.232, 22.334], [1.693, 6.551, 22.494], [7.734, 3.318, 18.315], [9.53, 10.353, 19.826], [6.017, 4.38, 24.543], [6.627, 3.255, 20.105], [1.317, 8.678, 16.19], [1.18, 9.101, 14.279], [0.192, 8.537, 19.944], [6.846, 2.894, 23.624], [4.791, 4.336, 16.781], [2.636, 0.703, 13.82], [7.167, 1.347, 18.676], [3.695, 3.3, 15.958], [5.506, 1.143, 16.127], [7.686, 6.784, 16.538], [1.581, 3.055, 16.97], [9.002, 6.035, 14.176], [4.986, 0.782, 13.343], [4.668, 7.916, 16.155], [0.768, 5.448, 14.342], [1.208, 5.014, 18.293], [3.951, 8.281, 18.325], [8.255, 2.579, 13.642], [8.882, 7.145, 15.394], [9.024, 8.028, 19.029], [1.31, 3.12, 20.533], [9.965, 9.715, 12.728], [10.407, 6.988, 16.131]]}, "structure_after_r2SCAN": {"cell_angstrom": [10.5, 10.5, 30.0], "elements": "Si Si O O Si O Si O Si Si O O O O O O Si O O Si O O Si O O O O O Si O O O O Si O O Si Si O O Si O Si Si O O Si Si O O O O O O Si O O O O O O O Si O O Si O Si Si O O Si O O O O O O Hf O Hf O O O Hf O O O O O O O Hf O O Hf O O O Hf O Hf Hf Hf Hf O Hf O Hf Hf O Hf O O O O O Hf O O Hf Hf O O Hf Hf O O O O O O O O O Hf Hf O O O Hf O Hf Hf V Pb O O Pb O Pb O O Pb Pb O O O V O O Pb O", "tags": "0101000011100001110111100100111111100110000111000101011000111001111011102221111221112111112212221111212212212112212121122121211112111222112111121111111111111111111", "positions_angstrom": [[4.026, 0.804, 6.106], [9.329, 2.435, 14.945], [7.85, 9.579, 5.26], [7.656, 6.901, 9.79], [6.425, 9.243, 6.018], [7.815, 1.216, 8.474], [9.622, 6.257, 5.935], [5.628, 2.714, 8.753], [4.646, 7.88, 10.644], [2.64, 2.752, 10.692], [0.968, 5.63, 11.644], [0.784, 2.546, 5.415], [5.471, 4.987, 5.466], [0.204, 5.222, 5.235], [9.85, 6.064, 7.554], [5.118, 7.511, 9.129], [6.814, 1.905, 9.615], [1.802, 9.798, 9.294], [6.724, 6.075, 7.527], [6.334, 6.42, 9.02], [10.238, 4.422, 9.602], [3.432, 3.995, 10.025], [0.091, 4.294, 11.159], [9.876, 7.841, 5.588], [8.093, 5.905, 5.426], [3.823, 9.252, 10.834], [2.8, 4.302, 5.354], [1.184, 4.244, 7.428], [7.636, 8.153, 10.839], [5.903, 1.087, 10.72], [1.526, 6.275, 9.197], [2.293, 1.824, 9.433], [8.798, 2.881, 16.396], [4.722, 4.039, 9.038], [5.752, 5.08, 9.712], [3.598, 0.368, 7.639], [8.024, 10.09, 8.383], [1.896, 6.657, 10.738], [9.545, 0.791, 14.937], [4.524, 2.376, 5.95], [1.084, 0.961, 5.718], [5.212, 10.276, 5.634], [9.383, 9.387, 5.83], [9.108, 10.002, 15.814], [9.224, 4.166, 12.004], [3.702, 2.22, 11.79], [1.238, 4.073, 5.816], [2.177, 0.593, 8.428], [4.113, 4.438, 7.607], [0.257, 3.161, 14.664], [6.049, 7.687, 5.619], [3.508, 6.715, 11.046], [2.629, 0.649, 5.238], [7.999, 9.488, 9.896], [7.916, 3.12, 12.167], [6.734, 9.429, 7.62], [9.28, 9.691, 7.435], [1.032, 0.646, 7.306], [6.26, 3.082, 12.371], [1.222, 3.138, 11.407], [1.386, 8.14, 11.166], [10.432, 10.447, 5.137], [4.257, 4.004, 6.049], [1.82, 0.156, 11.843], [6.06, 8.089, 11.429], [2.223, 9.512, 10.822], [10.288, 9.611, 16.819], [0.467, 5.274, 8.448], [5.273, 1.754, 12.102], [8.696, 8.026, 11.99], [7.95, 2.587, 10.605], [6.55, 6.152, 5.933], [5.602, 9.783, 24.007], [8.067, 8.364, 22.664], [3.052, 9.906, 24.12], [1.681, 1.121, 18.362], [6.254, 3.066, 16.848], [0.294, 1.172, 22.075], [3.082, 10.132, 18.526], [10.575, 9.934, 24.163], [9.903, 1.36, 23.81], [7.751, 10.169, 16.65], [0.265, 8.236, 22.039], [3.93, 4.794, 18.109], [9.67, 4.697, 23.677], [5.262, 5.6, 15.76], [1.545, 8.353, 18.346], [4.324, 10.024, 20.167], [9.746, 2.707, 19.152], [1.247, 6.546, 20.234], [3.163, 6.564, 24.048], [8.091, 4.512, 22.493], [5.521, 1.394, 19.929], [0.667, 3.023, 23.956], [8.536, 6.39, 24.138], [6.823, 9.968, 22.437], [4.569, 0.962, 18.127], [5.535, 8.277, 21.984], [5.52, 4.936, 22.032], [2.691, 6.497, 18.507], [5.631, 1.308, 22.201], [5.274, 8.199, 19.96], [4.306, 8.246, 23.558], [1.996, 3.019, 22.431], [7.977, 9.853, 18.688], [2.819, 8.273, 22.144], [1.708, 9.97, 22.514], [4.108, 6.455, 20.052], [4.358, 1.06, 23.811], [0.466, 1.307, 19.903], [6.6, 8.317, 18.396], [9.728, 8.039, 23.715], [0.476, 6.449, 24.019], [6.867, 6.631, 20.486], [2.897, 4.811, 22.203], [0.258, 4.884, 21.975], [5.884, 1.75, 24.818], [5.194, 4.582, 20.012], [2.951, 9.862, 16.442], [8.754, 2.969, 24.519], [7.032, 6.338, 22.62], [0.217, 4.572, 19.832], [8.142, 0.88, 23.089], [6.412, 4.989, 18.296], [4.426, 4.947, 23.712], [7.7, 6.535, 18.609], [2.714, 6.942, 16.419], [6.847, 9.984, 20.417], [8.867, 8.753, 14.743], [3.583, 3.024, 23.881], [1.617, 10.005, 20.416], [8.954, 5.021, 18.987], [4.223, 2.892, 20.215], [5.655, 6.776, 23.994], [2.836, 1.155, 22.289], [1.79, 6.474, 22.449], [7.854, 3.222, 18.267], [9.651, 10.271, 19.736], [6.115, 4.302, 24.498], [6.729, 3.168, 20.05], [1.443, 8.579, 16.113], [1.297, 9.059, 14.218], [0.308, 8.455, 19.888], [6.944, 2.817, 23.579], [4.955, 4.3, 16.73], [2.679, 0.677, 13.847], [7.258, 1.253, 18.624], [3.872, 3.25, 15.895], [5.602, 1.086, 16.08], [7.843, 6.689, 16.522], [1.766, 2.98, 16.942], [9.071, 5.873, 14.143], [5.036, 0.783, 13.348], [4.797, 7.874, 16.087], [0.841, 5.296, 14.293], [1.315, 4.93, 18.239], [4.054, 8.21, 18.28], [8.342, 2.51, 13.617], [8.98, 7.026, 15.324], [9.12, 7.938, 19.022], [1.405, 3.042, 20.489], [10.03, 9.663, 12.682], [10.53, 6.897, 16.015]]}, "run_times": ["melt and quench of 2 cells with the learned potential PET-MAD, 64 runs (163 atoms): 3,244 to 5,828 s each on 4 vCPUs (AMD EPYC, Intel Xeon).", "r²SCAN relaxation, 127 runs (163 atoms): 108 to 819 s each on 16 vCPUs (AMD EPYC, Intel Xeon).", "HSE06 single point, 4 runs (163 atoms): 756 to 891 s each on 16 vCPUs (AMD EPYC)."]}